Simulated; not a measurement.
{"material": "amorphous Zr₆₃Hf₃₇ oxide", "family": "amorphous high-κ oxides", "design": {"base": "Hf", "second": "Zr", "second_percent": 63, "third": null, "third_percent": 0, "fourth": null, "fourth_percent": 0, "nitrogen": 0}, "nominal_atomic_percent": {"Hf": 12.33, "O": 66.67, "Zr": 21.0}, "method": "One cell of this glass, which learned potentials quenched from the melt and DFT then relaxed. One cell's values scatter about the glass's. Springs kept the hot anions from pairing. So fast a quench leaves more disorder than a real glass has, and the composition may really crystallise or unmix. VASP then calculated the cells in r²SCAN+rVV10 at one k-point, without spin. A cell counts as relaxed if no force is over 0.15 eV/Å. A learned potential proposes how the ions follow a strain or a field, and directions in which it slides are pinned. That can leave one cell's modulus a fifth too high. The moduli are Voigt's averages, an upper bound. Neighbours are counted within 1.32 times the cation's usual distance to its three nearest anions, and their means are over the cations. The mean bond length averages each kind of bond's median. The formation energy is from the elements' crystals and molecules, whose runs had their own cutoff and k-meshes, with no correction. The electrons' responses are plain r²SCAN's. The spectrum is of independent electrons on a finer mesh, with the empty bands raised by HSE06's shift. Tauc's line is fitted where α is 30,000 to 200,000 per cm, and no gap is given where it ends well below the cells' lowest transitions. The index is at 633 nm, from ε∞ in a finite field, with that spectrum's dispersion.", "check_against_measurements": {"summary": "Against measurements on dense films and bulk glasses of oxides and oxynitrides, this method's mean error, and its root-mean-square error in a change, were: density 1% low and 5% (45 cases); Young's modulus 18% low and 21% (29 cases); index 1% high and 3% (34 cases); dielectric constant κ 3% low and 37% (76 cases); Tauc gap 13% low and 23% (31 cases, and 1 with no value). Over amorphous materials of all sorts, they were 1% high and 2% for 50 bond lengths, and 1% high and 13% for 53 coordination numbers. No formation energy or thermal conductivity was compared.", "properties": {"density": {"bar": "met", "least_change_taken_as_resolved": "12%"}, "Young's modulus": {"bar": "missed, with an error in a change of 21% (23% among films), against a bar of 11% and 64% for predicting no change", "least_change_taken_as_resolved": "26%"}, "refractive index": {"bar": "missed, with an error in a change of 4.1% among films, against a bar of 3.5% and 19% for predicting no change", "least_change_taken_as_resolved": "7%"}, "dielectric constant κ": {"bar": "missed, with an error in a change of 37% (45% among films), against a bar of 15% and 90% for predicting no change", "least_change_taken_as_resolved": "57%"}, "Tauc gap": {"bar": "missed, with an error in a change of 23%, against a bar of 9% and 39% for predicting no change", "least_change_taken_as_resolved": "26%"}, "mean bond length": {"bar": "missed, with an error in a change of 2.7% among films, against a bar of 2% and 22% for predicting no change", "least_change_taken_as_resolved": "4%"}, "mean coordination number": {"bar": "missed, with an error in a change of 13% (15% among films), against a bar of 10% and 69% for predicting no change", "least_change_taken_as_resolved": "17%"}}}, "known_limit": "In the comparison with measurements, five of nine films with much La or Zr had a calculated κ of 1.6 to 1.8 times the measured one, though two of LaLuO₃ had a third too little. So a rise in κ that comes from adding either may not be real.", "atoms_in_the_cell": {"Hf": 12, "O": 66, "Zr": 21}, "density_g_per_cm3": 7.024, "youngs_modulus_gpa": 137.413, "mean_coordination": 6.545, "mean_bond_length_angstrom": 2.121, "formation_energy_ev_per_atom": -3.681, "bulk_modulus_gpa": 137.209, "shear_modulus_gpa": 51.539, "failures": [], "structure_from_the_learned_potential": {"cubic_cell_side_angstrom": 10.679, "positions_angstrom": {"Hf": [[10.043, 10.593, 8.094], [5.521, 7.114, 4.294], [4.946, 9.592, 7.49], [2.19, 8.9, 9.148], [0.266, 5.032, 5.859], [2.53, 4.655, 3.496], [6.739, 2.032, 8.302], [8.431, 5.97, 0.627], [2.593, 1.823, 8.652], [4.759, 2.307, 5.537], [7.5, 8.365, 9.111], [8.647, 5.442, 3.816]], "O": [[8.976, 1.918, 2.823], [5.524, 0.824, 7.208], [1.112, 2.943, 9.408], [3.12, 2.569, 6.806], [7.065, 6.3, 5.501], [5.339, 8.459, 2.595], [3.545, 0.861, 4.905], [4.474, 5.762, 3.15], [3.179, 5.108, 9.175], [7.15, 7.999, 0.598], [8.832, 9.925, 9.617], [3.464, 7.922, 7.897], [1.452, 7.858, 4.958], [9.233, 7.502, 10.104], [0.786, 9.161, 2.107], [0.368, 5.349, 3.753], [1.072, 0.026, 4.784], [9.198, 4.64, 1.997], [4.169, 6.815, 5.609], [1.182, 6.115, 7.383], [3.219, 9.084, 0.274], [7.224, 3.895, 8.87], [9.452, 7.344, 1.963], [3.223, 10.478, 8.324], [9.761, 1.43, 5.117], [1.047, 0.886, 7.563], [9.869, 5.077, 10.068], [4.339, 3.885, 0.822], [6.821, 6.397, 9.132], [1.286, 2.987, 3.931], [9.127, 9.961, 6.57], [6.734, 3.049, 6.396], [8.667, 7.302, 7.615], [9.457, 2.411, 0.213], [9.632, 6.804, 5.046], [0.942, 10.204, 10.308], [3.108, 9.537, 3.18], [5.21, 5.175, 7.557], [4.371, 6.455, 0.237], [6.762, 8.789, 7.225], [1.655, 4.11, 1.464], [6.873, 8.785, 4.428], [6.779, 10.493, 2.216], [6.391, 2.448, 1.732], [7.134, 6.474, 2.851], [2.33, 4.954, 5.478], [0.373, 8.714, 8.239], [4.219, 0.673, 1.973], [8.827, 1.693, 8.198], [9.096, 10.198, 1.59], [9.451, 4.986, 7.576], [5.606, 9.131, 9.48], [0.42, 3.277, 6.812], [6.674, 4.998, 0.633], [4.231, 3.409, 3.925], [0.776, 1.168, 2.049], [6.251, 1.249, 4.506], [9.32, 9.121, 3.938], [2.105, 6.492, 2.284], [2.957, 1.288, 10.604], [4.624, 9.324, 5.459], [4.779, 2.731, 9.128], [1.291, 7.15, 10.155], [6.59, 1.149, 10.173], [9.164, 4.09, 5.189], [7.153, 3.981, 3.772]], "Zr": [[5.038, 8.241, 0.591], [7.324, 5.409, 7.364], [2.423, 5.674, 0.345], [1.368, 1.923, 5.628], [0.53, 7.392, 3.303], [7.713, 8.686, 2.53], [5.262, 4.843, 9.651], [8.027, 2.419, 4.82], [8.368, 8.343, 5.778], [9.971, 3.328, 8.842], [2.608, 9.436, 5.02], [2.316, 10.592, 1.433], [5.148, 10.445, 3.572], [10.626, 3.068, 1.769], [4.832, 1.939, 0.441], [10.216, 9.014, 0.42], [5.767, 4.395, 2.382], [10.192, 0.227, 3.473], [7.899, 1.25, 1.093], [10.376, 6.63, 8.615], [3.301, 5.94, 7.129]]}}, "structure_relaxed_by_dft": {"cubic_cell_side_angstrom": 10.653, "positions_angstrom": {"Hf": [[10.022, 10.58, 8.089], [5.507, 7.115, 4.287], [4.932, 9.56, 7.463], [2.186, 8.891, 9.111], [0.264, 5.01, 5.837], [2.533, 4.645, 3.471], [6.721, 2.03, 8.291], [8.4, 5.953, 0.619], [2.605, 1.849, 8.637], [4.754, 2.316, 5.541], [7.476, 8.343, 9.085], [8.614, 5.417, 3.813]], "O": [[8.944, 1.895, 2.829], [5.517, 0.823, 7.193], [1.142, 2.984, 9.403], [3.133, 2.616, 6.804], [7.051, 6.287, 5.468], [5.316, 8.429, 2.594], [3.509, 0.862, 4.957], [4.458, 5.747, 3.16], [3.171, 5.106, 9.142], [7.114, 7.956, 0.584], [8.798, 9.902, 9.6], [3.446, 7.919, 7.85], [1.457, 7.813, 4.947], [9.192, 7.479, 10.069], [0.779, 9.148, 2.106], [0.344, 5.326, 3.718], [1.068, 10.653, 4.794], [9.15, 4.619, 1.987], [4.156, 6.807, 5.6], [1.179, 6.106, 7.359], [3.2, 9.072, 0.262], [7.217, 3.887, 8.86], [9.434, 7.322, 1.93], [3.21, 10.466, 8.278], [9.752, 1.417, 5.114], [1.044, 0.908, 7.573], [9.864, 5.066, 10.055], [4.303, 3.887, 0.83], [6.8, 6.379, 9.098], [1.265, 2.981, 3.931], [9.118, 9.936, 6.558], [6.704, 3.065, 6.393], [8.64, 7.275, 7.588], [9.45, 2.392, 0.221], [9.617, 6.774, 5.04], [0.928, 10.194, 10.263], [3.095, 9.519, 3.184], [5.204, 5.166, 7.528], [4.349, 6.446, 0.227], [6.75, 8.775, 7.197], [1.652, 4.087, 1.478], [6.874, 8.778, 4.406], [6.741, 10.449, 2.172], [6.377, 2.438, 1.728], [7.123, 6.461, 2.829], [2.32, 4.95, 5.445], [0.362, 8.699, 8.22], [4.193, 0.706, 1.998], [8.803, 1.689, 8.182], [9.082, 10.165, 1.587], [9.44, 4.968, 7.562], [5.579, 9.103, 9.444], [0.441, 3.272, 6.806], [6.65, 4.983, 0.624], [4.215, 3.391, 3.91], [0.781, 1.166, 2.053], [6.234, 1.239, 4.502], [9.326, 9.065, 3.924], [2.096, 6.478, 2.264], [2.961, 1.275, 10.57], [4.642, 9.289, 5.418], [4.775, 2.736, 9.108], [1.27, 7.153, 10.135], [6.57, 1.138, 10.147], [9.13, 4.073, 5.198], [7.129, 3.96, 3.767]], "Zr": [[5.012, 8.228, 0.596], [7.312, 5.378, 7.328], [2.401, 5.644, 0.337], [1.388, 1.901, 5.614], [0.51, 7.38, 3.301], [7.699, 8.66, 2.506], [5.257, 4.846, 9.619], [8.012, 2.395, 4.811], [8.358, 8.326, 5.763], [9.966, 3.317, 8.823], [2.611, 9.394, 5.034], [2.315, 10.572, 1.433], [5.138, 10.416, 3.565], [10.595, 3.071, 1.8], [4.818, 1.942, 0.448], [10.206, 8.975, 0.406], [5.747, 4.381, 2.374], [10.182, 0.209, 3.463], [7.891, 1.233, 1.075], [10.351, 6.612, 8.592], [3.281, 5.91, 7.096]]}}, "run_times": ["melt and quench on the learned potential PET-MAD-S 1.6 (with VASP's single points, to correct its pressure), 6 runs (99 to 102 atoms): 5,651 to 7,674 s each on 4 vCPUs (AMD EPYC, Intel Xeon).", "r²SCAN+rVV10 relaxation in VASP, 6 runs (99 to 102 atoms): 286 to 479 s each on 16 vCPUs (AMD EPYC).", "r²SCAN response to a field in VASP, 4 runs (99 to 102 atoms): 1,575 to 2,517 s each on 16 vCPUs (AMD EPYC).", "r²SCAN+rVV10 force constants in VASP, 4 runs (99 to 102 atoms): 413 to 582 s each on 16 vCPUs (AMD EPYC, Intel Xeon).", "r²SCAN+rVV10 elastic constants in VASP, 6 runs (99 to 102 atoms): 880 to 1,472 s each on 16 vCPUs (AMD EPYC, Intel Xeon).", "HSE06 levels in VASP, 4 runs (99 to 102 atoms): 322 to 346 s each on 16 vCPUs (AMD EPYC).", "r²SCAN optical spectrum in VASP, 4 runs (99 to 102 atoms): 559 to 1,189 s each on 16 vCPUs (AMD EPYC, Intel Xeon)."]}